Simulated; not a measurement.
{"formula": "CrH2Cl6", "space_group": "C2/c", "property": "effective masses", "method": {"name": "r²SCAN+U+rVV10 without spin–orbit coupling or phonons, as the bare bands' conductivity masses, averaged over each edge's carriers at 300 K", "program": "The DFT code and BoltzTraP2 26.3.1"}, "notes": ["A carrier's mass is the harmonic mean over directions.", "The distance to the next band is the least at one k-point, among the states within 0.1 eV of the edge.", "A density-of-states mass is that of one band with both spins which would hold as many carriers.", "The moments are held in their order, which a real crystal may have lost at 300 K. Another order, even of nearly the same energy, can halve or double a heavy mass.", "These masses can depend strongly on the U, and with the same U two codes differed by a quarter in one of our tests. Real carriers in such a crystal may hop as small polarons, which are left out.", "Coordinates of k are in the reciprocal axes of the conventional cell.", "The remaining notes are on the crystal's structure and ground state.", "In our tests on five chlorides and bromides, the gap in r²SCAN with a U was up to 1.5 eV too narrow.", "r²SCAN+U+rVV10 can choose the wrong magnetic order, or give one to a crystal that really has none."], "caution": "Some of these results are doubtful; see the notes after them.", "structure": {"cell": {"a": 12.095, "b": 10.667, "c": 5.899, "beta": 96.5}, "sites": [["Cr", "4e", 0, 0.0936, 0.25], ["H", "8f", 0.1328, 0.4793, 0.4466], ["Cl", "8f", 0.1052, 0.0755, 0.6073], ["Cl", "8f", 0.1181, 0.2253, 0.1318], ["Cl", "8f", 0.1268, 0.4081, 0.6241]], "relaxed_in": "r²SCAN+U+rVV10 (U = 1 eV on Cr)", "starting_structure": "a calculated one from the Alexandria database"}, "values": {"electron_mass_mₑ": 12, "electron_masses_by_direction_mₑ": {"along b": 8.6, "at 29° from [101]": 13, "at 9° from [10−1]": 18}, "electron_density_of_states_mass_mₑ": 6.6, "effective_density_of_conduction_states_at_300_K_per_cm3": 4.3e+20, "conduction_bottom_at": "near k = (0, 0.62, 0)", "distance_to_the_next_conduction_band_of_its_spin_eV": 0.0, "distance_to_the_conduction_bottom_of_the_other_spin_eV": 2.25, "hole_mass_mₑ": 5.8, "hole_masses_by_direction_mₑ": {"at 2° from c": 2.5, "along b": 11, "at 2° from the normal to the bc plane": 34}, "hole_density_of_states_mass_mₑ": 3.3, "effective_density_of_valence_states_at_300_K_per_cm3": 1.5e+20, "valence_top_at": "zone-boundary point k = (1, 0, 0)", "distance_to_the_next_valence_band_of_its_spin_eV": 0.06, "distance_to_the_valence_top_of_the_other_spin_eV": 0.39}, "ground_state": {"method": "r²SCAN+U+rVV10", "program": "dft", "energy_above_hull_meV_per_atom": 101, "magnetic_order": "ferromagnetic", "kind_of_order_is_decided_in_this_method": false}, "notes_on_the_results": {"notes": ["The gap of these bands, 0.15 eV, is well under HSE06's, 1.11, but HSE06 can overstate the gaps of such compounds, so either may be the nearer.", "The real crystal may be a metal, without these band edges.", "The remaining notes are on the crystal's structure and ground state.", "The magnetic order is undecided, since the lowest states are too close to rank with confidence.", "The gap depends on the order: in r²SCAN+U+rVV10 and on the same k-points, another state, with opposed spins and no net moment, has a gap that is 0.07 eV wider."], "on_the_method": {"known_error": "We have no test on magnets or on bands as narrow as its electrons' and holes', whose masses depend strongly on the functional and the U, and whose real carriers often hop as small polarons."}}, "run_times": {"this_property": ["r²SCAN+U+rVV10 single point with band energies, 5 runs (18 atoms, 128 k-points, spin-polarised): from 26 s (bands at 16 k-points) to 84 s (bands at 320 k-points) on 16 vCPUs, summing to 4.8 min.", "BoltzTraP2, band interpolation and Boltzmann transport (18 atoms, 10 bands, 286 irreducible k-points): 5 s on 4 vCPUs (AMD EPYC).", "Together these used 77 vCPU-minutes."]}}